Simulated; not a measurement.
{"what": "The passage of one Zr atom through monolayer 1T-PtS₂ with no defect.", "series": ["Metals through monolayer 1T-PtS₂ with no defect (the metal changes)", "Zr through openings in monolayer 1T-PtS₂ (the opening changes)", "Zr through sheets with no defect (the sheet changes)"], "method": "Plane-wave PAW DFT in our DFT code, with a smooth cutoff about 570 eV, Gaussian smearing of 0.01 eV, a dipole correction and a search for lower electronic states at each minimum and top. Structures, and every value that names no other method, are from r²SCAN+rVV10 on Γ alone, at its own lattice constant. The values of HSE06+rVV10, rev-vdW-DF2, RPBE are single points at those structures, and not their own minima or saddles. HSE06's rVV10 has our DFT code's own fitted damping. RPBE has no dispersion. Each value under energies includes the change that r²SCAN+rVV10 gave on a Γ-centred 3×3 k-mesh. The periodic cell is neutral, with one guest, and the sheet free-standing, with no substrate, metal film or field. Energies are static, with no zero-point or thermal terms, and with collinear spin and no spin–orbit coupling.", "search": "The learned potential PET-MAD-S 1.6 proposed the structures: it dropped the atom on up to ten spots of each face (or of one, where they're alike) and put it at 32 random places in the sheet, all within 2.4 Å of the cell's middle, and relaxed 8 ways through, of which 1 had its minima relaxed in DFT. The minima and tops given here were then relaxed in r²SCAN+rVV10, with every atom free and the cell fixed, the tops by a climbing elastic band. The atom was also dropped on any of the usual sites that those lacked in r²SCAN+rVV10 itself. The path is the lowest over all those hops, which may be joined through copies by symmetry. Hops that looked far lower than the highest weren't climbed. No search was made for a path on which one of the sheet's atoms goes on in the guest's place, so a lower route may exist. This is a second and harder search, which found a lower path than the first.", "lab_check": "The barriers are unchecked, as we found no measured one for a metal's passage through a known opening. Against related measurements, mostly on supported sheets or bulk crystals, r²SCAN+rVV10 missed two of our marks. Taking a top under the free atom's energy plus 0.3 eV as passable, it gave 4 of 5 reported outcomes (3 of them inferred with DFT's help), but not the only one that was blocked, Au at bilayer silica. For K on graphene it gave a binding 46% (0.46 eV) stronger, and a height just over 7% lower, than those on graphite, against marks of 25% and 7%. It met our marks on 6 bond lengths in graphene's holes (1.2% off on average; 4 are EXAFS fits of N-doped carbon powders) and on adatoms' sites and magnetism (5 of 6 right, but not Co's site).", "known_errors": "The search can miss a lower path or minimum. A second one, with other random starts and twice the effort, moved 5 of 58 random cases' barriers by over 0.1 eV: one down by 0.4 eV (53%), and four up by 8 to 14%. Another learned potential led DFT to a barrier over 0.1 eV lower in 2 of 27 (by 4 to 5%), and to such a deeper minimum in 1 of 28 (by 7% of its binding). Cells about twice as large moved 10 barriers by 0.05 eV on average (1.5% of their mean, but 45% of the smallest), and their binding energies by up to 7%, though the cases that depend most on the k-mesh weren't among them. In 4 cases VASP, on the same structures, differed by up to 0.02 eV in the barrier (at most 8%) and up to 0.13 eV in the binding energy (29% of that one).", "definitions": "A minimum counts if the guest has pulled none of the sheet's atoms from its place, or else only where no other was found. A landing is the lowest such one that an atom dropped from that side relaxed into, which can lie within the sheet, or at which the proposed paths stopped at over 1.8 Å from the middle on that side, if the way from there has the same top. A barrier is the path's top over that landing, so it leaves out the energy to get away again afterwards. The binding energy is the free atom's and the empty sheet's, less that of the deepest minimum that counts, which needn't lie on the path. A height is over the sheet's middle plane, as that lies about the atom. The solid metal is hcp Zr.", "doubts": ["Some of these results are doubtful; see the notes after them."], "empty_sheet": {"cell": "Pt16S32", "unstrained_lattice_constant_A": 3.524, "faces_are_alike": true, "widest_straight_channel_radius_to_the_nuclei_A": 1.16, "cell_moment_muB": {"r²SCAN+rVV10": 0.0, "HSE06+rVV10": 0.0, "rev-vdW-DF2": 0.0, "RPBE": 0.0}, "highest_filled_and_lowest_empty_level_from_the_upper_vacuum_eV": {"r²SCAN+rVV10": [-6.82, -4.58], "HSE06+rVV10": [-7.11, -4.36]}}, "free_atom_moment_muB": {"r²SCAN+rVV10": 4.0, "HSE06+rVV10": 4.0, "rev-vdW-DF2": 2.0, "RPBE": 2.0}, "outcome": "A trap lies on the path, out of which the atom has to climb about 2.4 eV in r²SCAN+rVV10, more than the barrier from above. In its deepest minimum the guest has taken the site of one Pt, which it has pushed 2.0 Å away. That minimum still counts, as that atom keeps at least half of its bonds.", "energies": {"barrier_from_above_eV": {"r²SCAN+rVV10": 0.45, "HSE06+rVV10": 0.5, "rev-vdW-DF2": 0.43, "RPBE": 0.45}, "binding_energy_eV": {"r²SCAN+rVV10": 7.69, "HSE06+rVV10": 7.93, "rev-vdW-DF2": 7.93, "RPBE": 7.15}, "top_over_the_free_atom_eV": {"r²SCAN+rVV10": -5.02, "HSE06+rVV10": -5.36, "rev-vdW-DF2": -5.3, "RPBE": -4.37}, "top_over_the_deepest_minimum_eV": {"r²SCAN+rVV10": 2.66, "HSE06+rVV10": 2.57, "rev-vdW-DF2": 2.63, "RPBE": 2.78}, "deepest_minimum_over_the_solid_metal_eV": {"r²SCAN+rVV10": -1.73}, "top_over_the_solid_metal_eV": {"r²SCAN+rVV10": 0.93}}, "agreement": {"barrier_from_above": "The 4 functionals span 0.07 eV (16% of r²SCAN+rVV10's value), and agree on the sign.", "binding_energy": "The 4 functionals span 0.78 eV (10% of r²SCAN+rVV10's value), and agree on the sign.", "top_over_the_free_atom": "The 4 functionals span 0.99 eV (20% of r²SCAN+rVV10's value), and agree on the sign."}, "landing_from_above": {"height_A": 1.45, "nearest_neighbours_A": {"S": [2.43, 2.48, 2.48, 2.6], "Pt": [2.72, 2.72, 2.75]}, "guest_hirshfeld_moment_muB": 0.0, "guest_bader_charge_e": 1.96, "sheet_bonds_opened": ["Pt–S from 2.39 to 3.39 Å", "Pt–S from 2.39 to 3.39 Å"], "largest_move_of_a_sheet_atom_A": 0.88, "cell_moment_muB": {"r²SCAN+rVV10": 0.0, "HSE06+rVV10": 0.0, "rev-vdW-DF2": 0.0, "RPBE": 0.0}, "highest_filled_and_lowest_empty_level_from_the_upper_vacuum_eV": {"r²SCAN+rVV10": [-5.25, -4.59], "HSE06+rVV10": [-5.62, -4.4]}}, "deepest_minimum": {"height_A": 0.34, "nearest_neighbours_A": {"S": [2.45, 2.45, 2.51, 2.6], "Pt": [2.52, 3.25, 3.25]}, "guest_hirshfeld_moment_muB": 0.0, "guest_bader_charge_e": 2.1, "sheet_bonds_opened": ["Pt–S from 2.39 to 4.40 Å", "Pt–S from 2.39 to 3.07 Å", "Pt–S from 2.39 to 3.42 Å", "Pt–S from 2.39 to 4.40 Å"], "largest_move_of_a_sheet_atom_A": 2.04, "cell_moment_muB": {"r²SCAN+rVV10": 0.0, "HSE06+rVV10": 0.0, "rev-vdW-DF2": 0.0, "RPBE": 0.0}, "highest_filled_and_lowest_empty_level_from_the_upper_vacuum_eV": {"r²SCAN+rVV10": [-6.03, -4.84], "HSE06+rVV10": [-6.39, -4.62]}}, "top_of_the_path": {"height_A": 1.38, "nearest_neighbours_A": {"S": [2.41, 2.48, 2.51, 2.55], "Pt": [2.72, 2.75, 2.78]}, "guest_hirshfeld_moment_muB": 0.0, "guest_bader_charge_e": 2.0, "sheet_bonds_opened": ["Pt–S from 2.39 to 3.10 Å", "Pt–S from 2.39 to 3.62 Å", "Pt–S from 2.39 to 3.29 Å"], "largest_move_of_a_sheet_atom_A": 0.83, "cell_moment_muB": {"r²SCAN+rVV10": 0.0, "HSE06+rVV10": 0.0, "rev-vdW-DF2": 0.0, "RPBE": 0.0}, "highest_filled_and_lowest_empty_level_from_the_upper_vacuum_eV": {"r²SCAN+rVV10": [-5.29, -4.74], "HSE06+rVV10": [-5.6, -4.53]}, "energy_of_bending_the_sheet_alone_eV": 5.68}, "path": {"about": "From above to below, in r²SCAN+rVV10, without the finer mesh. Energies count from the landing from above, and the images' include the smearing's entropy.", "steps": [{"minimum_eV": 0.0, "height_A": 1.45, "nearest_neighbours_A": {"S": [2.43, 2.48, 2.48, 2.6], "Pt": [2.72, 2.72, 2.75]}}, {"hop": "climbed", "top_eV": 0.34, "images_height_A": [1.45, 1.38, 1.22, 1.13, 0.65, 0.34], "images_eV": [0.0, 0.34, 0.14, -0.49, -1.86, -2.08], "images_cell_moment_muB": [0, 0, 0, 0, 0, 0]}, {"minimum_eV": -2.08, "height_A": 0.34, "nearest_neighbours_A": {"S": [2.45, 2.45, 2.51, 2.6], "Pt": [2.52, 3.25, 3.25]}}, {"hop": "climbed", "top_eV": 0.31, "images_height_A": [0.34, 0.7, 0.77, 0.56, 0.12, -0.09, -0.27, -0.33, -0.34], "images_eV": [-2.08, -0.92, -0.69, -0.2, 0.31, -1.13, -0.74, -1.56, -2.08], "images_cell_moment_muB": [0, 0, 0, 0, 0, 0, 0, 0, 0], "its_dips_relaxed": [{"minimum_eV": -1.3, "height_A": 0.02, "nearest_neighbours_A": {"S": [2.5, 2.51, 2.57, 2.6, 2.62], "Pt": [2.82, 3.29]}}]}, {"minimum_eV": -2.08, "height_A": -0.34, "nearest_neighbours_A": {"S": [2.45, 2.45, 2.51, 2.6], "Pt": [2.52, 3.25, 3.25]}}, {"hop": "a copy of another by symmetry", "top_eV": 0.34, "images_height_A": [-0.34, -0.65, -1.13, -1.22, -1.38, -1.45], "images_eV": [-2.08, -1.86, -0.49, 0.14, 0.34, 0.0], "images_cell_moment_muB": [0, 0, 0, 0, 0, 0]}, {"minimum_eV": 0.0, "height_A": -1.45, "nearest_neighbours_A": {"S": [2.43, 2.48, 2.48, 2.6], "Pt": [2.72, 2.72, 2.75]}}]}, "structures": {"about": "Cartesian positions in Å, from r²SCAN+rVV10, of the guest and of 24 of the sheet's atoms about its way.", "cell": [[14.094, 0.0, 0.0], [-7.047, 12.206, 0.0], [0.0, 0.0, 16.0]], "empty": ["Pt -0.88 1.53 0.00", "S 0.88 0.51 1.25", "S -0.88 -0.51 -1.25", "Pt -2.64 4.58 0.00", "S -0.88 3.56 1.25", "S -2.64 2.54 -1.25", "Pt 0.88 -1.53 0.00", "S 2.64 -2.54 1.25", "S 0.88 -3.56 -1.25", "Pt 2.64 1.53 0.00", "S 4.40 0.51 1.25", "S 2.64 -0.51 -1.25", "Pt 0.88 4.58 0.00", "S 2.64 3.56 1.25", "S 0.88 2.54 -1.25", "Pt 4.40 -1.53 0.00", "S -4.40 -2.54 1.25", "Pt -4.40 1.53 0.00", "S -2.64 0.51 1.25", "S -4.40 -0.51 -1.25", "Pt -0.88 -4.58 0.00", "Pt -2.64 -1.53 0.00", "S -0.88 -2.54 1.25", "S -2.64 -3.56 -1.25"], "landing_from_above": ["Zr -0.87 -0.50 1.73", "Pt -0.74 1.61 0.01", "S 1.19 0.68 1.20", "S -0.98 -0.57 -0.87", "Pt -2.62 4.56 0.02", "S -0.76 3.61 1.19", "S -2.60 2.43 -1.06", "Pt 1.02 -1.44 0.01", "S 2.74 -2.47 1.19", "S 0.81 -3.46 -1.06", "Pt 2.81 1.62 -0.27", "S 4.48 0.56 1.06", "S 2.92 -0.37 -1.58", "Pt 0.92 4.59 -0.14", "S 2.72 3.60 1.06", "S 1.15 2.71 -1.58", "Pt 4.44 -1.50 -0.14", "S -4.69 -2.71 1.39", "Pt -4.42 1.49 0.15", "S -3.25 0.19 1.81", "S -4.40 -0.54 -1.13", "Pt -0.92 -4.57 0.15", "Pt -2.90 -1.67 0.30", "S -1.46 -2.91 1.81", "S -2.67 -3.54 -1.13"], "deepest_minimum": ["Zr -0.88 1.16 0.37", "Pt -0.88 2.29 -1.89", "S 1.14 0.41 1.54", "S -0.88 -0.72 -1.30", "Pt -2.68 4.56 -0.02", "S -0.88 3.60 1.28", "S -3.06 2.73 -1.55", "Pt 0.89 -1.56 0.11", "S 2.67 -2.57 1.34", "S 0.88 -3.54 -1.16", "Pt 2.68 1.51 0.01", "S 4.41 0.49 1.31", "S 2.64 -0.56 -1.18", "Pt 0.91 4.56 -0.02", "S 2.65 3.55 1.24", "S 1.30 2.73 -1.55", "Pt 4.41 -1.55 0.07", "S -4.43 -2.57 1.34", "Pt -4.44 1.51 0.01", "S -2.90 0.41 1.54", "S -4.40 -0.56 -1.18", "Pt -0.88 -4.59 0.06", "Pt -2.65 -1.56 0.11", "S -0.88 -2.58 1.36", "S -2.64 -3.54 -1.16"], "top_of_the_path": ["Zr -0.85 -0.31 1.51", "Pt -0.75 1.69 -0.42", "S 1.44 0.45 1.40", "S -0.90 -0.58 -1.03", "Pt -2.66 4.54 -0.02", "S -0.79 3.49 1.03", "S -2.76 2.40 -1.09", "Pt 1.08 -1.49 0.00", "S 2.75 -2.54 1.21", "S 0.82 -3.48 -1.12", "Pt 2.82 1.60 -0.13", "S 4.50 0.53 1.15", "S 2.96 -0.33 -1.52", "Pt 0.94 4.60 -0.13", "S 2.71 3.62 1.14", "S 1.21 2.66 -1.50", "Pt 4.44 -1.52 -0.08", "S -4.64 -2.68 1.38", "Pt -4.51 1.51 0.16", "S -3.25 0.25 1.75", "S -4.46 -0.51 -1.15", "Pt -0.92 -4.52 0.13", "Pt -2.90 -1.61 0.23", "S -1.40 -2.75 1.73", "S -2.67 -3.51 -1.15"]}, "notes_on_the_results": {"doubts": ["The finer k-mesh moved r²SCAN+rVV10's barrier from 0.34 to 0.45 eV, so it probably depends on the cell's size too."]}, "run_times": ["relaxation with r²SCAN+rVV10 in our DFT code (3 atoms): 8 s on 8 vCPUs (AMD EPYC).", "starting structures, relaxed by the learned potential PET-MAD-S 1.6 (48 atoms): 29 s on 4 vCPUs (AMD EPYC).", "r²SCAN+rVV10 relaxations in our DFT code, with searches for lower electronic states, 11 runs (48 to 49 atoms): 41 to 412 s each on 16 vCPUs (AMD EPYC, Intel Xeon).", "a search for resting places and paths, by the learned potential PET-MAD-S 1.6 (49 atoms): 848 s on 8 vCPUs (AMD EPYC).", "r²SCAN+rVV10 climbing elastic band in our DFT code, with a search for lower electronic states at its top, 2 runs (49 atoms): 198 to 317 s each on 16 vCPUs (AMD EPYC).", "single points in our DFT code, with searches for lower electronic states, by r²SCAN+rVV10, rev-vdW-DF2, RPBE, 5 runs (1 to 49 atoms): 162 to 405 s each on 16 vCPUs (AMD EPYC).", "HSE06+rVV10 single point in our DFT code, started from r²SCAN+rVV10's, with searches for lower electronic states, 4 runs (48 to 49 atoms): 26 to 33 s each on one H100.", "single points in our DFT code, with searches for lower electronic states, by r²SCAN+rVV10 (48 atoms): 482 s on 16 vCPUs (AMD EPYC).", "HSE06+rVV10 single point in our DFT code, started from r²SCAN+rVV10's, with searches for lower electronic states (1 atoms): 23 s on one H200.", "r²SCAN+rVV10 single points of the free atom in our DFT code, from 2 starts of its spin, with searches for lower electronic states (1 atoms): 319 s on 8 vCPUs (Intel Xeon).", "rev-vdW-DF2 single points of the free atom in our DFT code, from 2 starts of its spin, with searches for lower electronic states (1 atoms): 199 s on 8 vCPUs (AMD EPYC).", "RPBE single points of the free atom in our DFT code, from 2 starts of its spin, with searches for lower electronic states (1 atoms): 49 s on 8 vCPUs (AMD EPYC).", "HSE06+rVV10 single points of the free atom in our DFT code, from 2 starts of its spin, with searches for lower electronic states (1 atoms): 359 s on 8 vCPUs (AMD EPYC).", "r²SCAN+rVV10 relaxation of the solid metal in our DFT code (2 atoms): 12 s on 8 vCPUs (AMD EPYC)."]}